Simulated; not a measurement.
{"formula": "La4Bi2O9", "space_group": "P1", "property": "point defect", "of": {"defect": "Pb on Bi's site", "site": ["Bi", "1a", 0.6219, 0.0811, 0.3179]}, "method": {"name": "HSE06 supercell at one k-point, with the atoms held where r²SCAN left them after a search in PBEsol, and corrected for its size", "program": "VASP 6.6.1, with our DFT code for the band gap and the permittivities, and pydefect 0.10.1 for the correction", "known_error": "Only two deep acceptors' levels were checked, which were 0.06 and 0.13 eV deeper than measured; it binds localised holes less deeply than our study in r²SCAN, by up to 2 eV in the widest gaps."}, "notes": ["Only the nearest neighbours are listed, so longer bonds may be left out.", "In such a compound of Bi, HSE06's gap may be too wide as well as too narrow, and the levels' depths err with it.", "The remaining notes are on the crystal's structure and ground state.", "With spin–orbit coupling a gap in r²SCAN is usually too narrow, so it needn't be nearer the real one than the gap without."], "caution": "The crystal's structure or ground state is in some doubt; see the notes after the results.", "values": {"host_band_gap_eV": 3.61, "stable_charges": [0, -1], "further_charges_may_be_stable": true, "transition_levels": [{"charges": "0/-1", "above_valence_band_eV": 0.79, "below_conduction_band_eV": 2.82}]}, "structure": {"cell": {"a": 5.815, "b": 5.842, "c": 9.325, "alpha": 108.78, "beta": 93.94, "gamma": 92.45}, "sites": [["La", "1a", 0, 0, 0], ["La", "1a", 0.0092, 0.3597, 0.723], ["La", "1a", 0.0465, 0.6783, 0.3611], ["La", "1a", 0.5638, 0.4941, 0.0176], ["Bi", "1a", 0.4609, 0.8434, 0.7441], ["Bi", "1a", 0.6219, 0.0811, 0.3179], ["O", "1a", 0.1668, 0.598, 0.5796], ["O", "1a", 0.2702, 0.1703, 0.8591], ["O", "1a", 0.2928, 0.7077, 0.9003], ["O", "1a", 0.3832, 0.7468, 0.2599], ["O", "1a", 0.7608, 0.6578, 0.844], ["O", "1a", 0.7666, 0.1747, 0.8648], ["O", "1a", 0.8241, 0.8332, 0.1748], ["O", "1a", 0.837, 0.3302, 0.2028], ["O", "1a", 0.8519, 0.0498, 0.4926]], "relaxed_in": "r²SCAN", "starting_structure": "a calculated one from the Materials Project"}, "ground_state": {"method": "r²SCAN", "program": "our DFT code", "energy_above_hull_meV_per_atom": 96, "magnetic_order": "none"}, "notes_on_the_results": {"notes": ["Charges from +1 to −1 were calculated, in a supercell of 60 atoms whose images lie 10.6 Å apart. There, at one mean-value k-point, away from Γ, VASP relaxed ten defect structures with PBEsol, and then, with r²SCAN, the best at each charge that the defect held. A relaxation stops, often at its first step in the second functional, once it is predicted to gain under 4 meV more in the first or 8 meV in the second, and that gain is counted. One that runs out of steps may have up to 50 meV left. The size correction (after Kumagai and Oba) uses a static permittivity of 11 to 25 by axis. Of two sites it is on the one that is lowest at a charge of −1, by 0.18 eV in PBEsol. Its other charges were started only there, and on another site its levels may differ.", "VASP then ran HSE06 on three of the defect's structures and on the perfect cell, with the atoms held. Those are the states that were stable in r²SCAN or might become so, and the hybrid hasn't tested any other charge. The valence-band top is the perfect cell's highest level, moved by r²SCAN's step from its k-point to the true top, and the gap of 3.6 eV is HSE06's by our DFT code. These values leave out spin–orbit coupling, which narrows the ground state's gap by 0.13 eV.", "As the Fermi level rises through the gap, the defect's charge goes from 0 to −1. (0/−1) lies 0.79 eV above the valence-band top and 2.82 eV below the conduction-band bottom. No positive state was found to be stable in the gap (but no starting structure put a second hole into the first one's distortion).", "Counting from the valence-band top, the study from r²SCAN's energies, in the same gap, has (0/−1) at 0.99 eV. That study's energy at a charge of 0 isn't plain r²SCAN's, whose self-interaction tends to spread a carrier. The trapped hole's energy is taken from its orbital, as calculated in the same structure without that carrier.", "At a charge of −1, it has 4 O at 2.22 to 2.62 Å, where Bi had 4 O at 2.09 to 2.42 Å. At a charge of 0, with one unpaired electron and 94% of the atoms' spin on three O and one Pb, it has 4 O at 2.17 to 2.32 Å, where Bi had 4 O at 2.09 to 2.42 Å.", "With self-interaction taken out, the study in r²SCAN traps a hole 0.99 eV from the valence-band top, at a charge of 0. Methods can differ by half an eV or more on such a carrier, even on one structure.", "Spin–orbit coupling is left out, and could move a level in the 6p shell of Pb by half an eV or more, though hardly one in its 6s shell. Much of the conduction-band bottom lies on La, whose 4f levels r²SCAN misplaces, so the defect's levels are less sure than usual. At a charge of +1, r²SCAN's own state would be stable. It is left out, since this method can't put a further hole's energy on the same footing as the trapped first one's, so the defect may well turn positive.", "The remaining notes are on the crystal's structure and ground state.", "The crystal's relaxation moved far from the starting structure.", "Without spin–orbit coupling, a wide gap in r²SCAN of an oxide of Bi is typically within about 10% of the measured edge of absorption."]}, "run_times": {"this_property": ["Our DFT code, r²SCAN single point (15 atoms, 36 k-points): 20 s on 4 vCPUs (Intel Xeon 6975P-C).", "Our DFT code, HSE06 single point with band energies (15 atoms, 36 k-points, bands at 3 k-points): 2.9 min on 16 vCPUs (AMD EPYC).", "Our DFT code, r²SCAN single point with band energies (15 atoms, 75 k-points, bands at 4 k-points): 68 s on 4 vCPUs (Intel Xeon Platinum 8124M).", "Our DFT code, r²SCAN DFPT Γ-point phonons, permittivity and Born charges with their ground state (15 atoms, 36 k-points, further k-points of its own for the field's response): 65 s on 16 vCPUs (AMD EPYC).", "pydefect, finite-size charge corrections, 17 runs: 2 to 4 s each on 4 vCPUs, summing to 51 s.", "Its runs, timed or not, include those on the perfect crystal, and the semilocal search for the defect's structures."]}}